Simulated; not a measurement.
{"formula": "Sr2Hf3O8", "space_group": "C2/m", "property": "elastic stiffness", "method": {"name": "r²SCAN, from the stresses under strains of about 1% with the atoms relaxed, at 0 K", "program": "dft", "known_error": "In our tests of r²SCAN on semiconductors and insulators without moments, the bulk modulus was typically 6% from the measured one (167 crystals), and the shear modulus 4%, mostly too high (57)."}, "notes": ["The constants are the independent ones, in Voigt's notation, with x along a and y in the plane of a and b.", "The first three moduli are a polycrystal's, as Hill's means of Reuss's and Voigt's bounds, and they give the sound speeds and the Debye temperature. The hydrostatic bulk modulus is a single crystal's, in the limit of zero pressure. The minimum conductivity is Cahill's estimate of what vibrations alone would carry in the same solid fully disordered, at high temperature, and isn't the crystal's.", "An elastically stable crystal can still have unstable vibrations.", "The values leave out spin–orbit coupling.", "The remaining notes are on the crystal's structure and ground state.", "The gap in r²SCAN is typically 20 to 30% too narrow, by our tests."], "structure": {"cell": {"a": 11.859, "b": 6.515, "c": 5.451, "beta": 110.71}, "sites": [["Sr", "4i", 0.2798, 0, 0.8409], ["Hf", "2a", 0, 0, 0], ["Hf", "4h", 0, 0.2629, 0.5], ["O", "4i", 0.0961, 0, 0.4071], ["O", "4i", 0.3969, 0, 0.5445], ["O", "8j", 0.1027, 0.2169, 0.8912]], "relaxed_in": "r²SCAN", "starting_structure": "a calculated one from the Alexandria database"}, "values": {"bulk_modulus_GPa": 119, "shear_modulus_GPa": 51.2, "young_modulus_GPa": 134, "poisson_ratio": 0.31, "elastically_stable": true, "elastic_constants_GPa": {"C11": 162, "C12": 60.8, "C13": 79.8, "C22": 240, "C23": 106, "C33": 209, "C44": 63.3, "C55": 57.8, "C66": 29.1, "C15": -5.2, "C25": -4.3, "C35": -25.2, "C46": -1.6}, "density_g_per_cm3": 7.07, "hydrostatic_bulk_modulus_GPa": 115, "bulk_modulus_bounds_GPa": [115, 123], "shear_modulus_bounds_GPa": [48.0, 54.3], "universal_anisotropy_index": 0.73, "bulk_over_shear_modulus": 2.33, "young_moduli_along_x_y_z_GPa": [129, 182, 135], "linear_compressibilities_along_x_y_z_per_TPa": [4.31, 2.11, 2.25], "longitudinal_sound_speed_km_per_s": 5.15, "transverse_sound_speed_km_per_s": 2.69, "mean_sound_speed_km_per_s": 3.01, "debye_temperature_K": 362, "minimum_lattice_thermal_conductivity_W_per_m_K": 0.96}, "ground_state": {"method": "r²SCAN", "program": "dft", "energy_above_hull_meV_per_atom": 69, "magnetic_order": "none"}, "run_times": {"this_property": ["r²SCAN relaxation in a fixed cell for the elastic constants, 9 runs (13 atoms, 120 k-points): from 5 s (1 step) to 20 s (5 steps) on 16 vCPUs (AMD EPYC), summing to 2.2 min."]}}